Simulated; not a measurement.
{"formula": "BaIn3Ga", "space_group": "I4mm", "property": "orbital make-up of the electronic states", "method": {"name": "r²SCAN, with Löwdin's projections of the states", "program": "our DFT code", "known_error": "In our tests on 61 crystals, our DFT code and VASP agreed within 0.05 eV on a centre and 1 point on a share nine times in ten, but another choice of orbitals often changes a share by 10 to 60% of itself, and typically moves a centre by 0.1 eV, or by 0.3 for an early metal's d and 0.7 for a metal's p."}, "notes": ["Our DFT code projects the states on free atoms' orbitals, made orthogonal by Löwdin's method, and our own script averages over energy, so counts and shares are approximate.", "A shell's centre is the mean energy of the middle 80% of its filled states, over all its element's atoms, and its marks are the means around their 10% and 90% points. Its count includes its share of the bonds, so a formally empty shell has one too.", "Energies are from the Fermi level, and states are counted down to −17 eV. A shell may have gaps between its marks, so its centre is a mean and needn't be a level. Weight in a distant band can pull a mark far out, and the centre too.", "Densities of states are of both spins, and are converged to about 5%, except beside narrow peaks and in dips. Those at the Fermi level are averaged over about 0.1 eV, so beside a steep edge they take in its tail.", "The rest of the states lies in shells that aren't named, such as most elements' outer s, or in no orbital, as between the atoms. Most metals' empty p shells aren't projected on, so their neighbours' counts and shares take in part of that weight.", "The empty d shell of Ba is projected on for the shares, and not for the counts.", "The d shell of Ba is wide enough to take in part of the neighbours' states, so its weight at the Fermi level can be too high.", "These states are calculated without spin–orbit coupling, which would split Ba 5p and In 5p."], "values": {"filled_shells": {"Ba 5p": {"electrons_per_atom": 5.9, "centre_eV": -14.23, "lower_mark_eV": -14.4, "upper_mark_eV": -13.8}, "In 5s": {"electrons_per_atom": 1.1, "centre_eV": -5.68, "lower_mark_eV": -8.7, "upper_mark_eV": -2.0}, "In 5p": {"electrons_per_atom": 2.2, "centre_eV": -3.08, "lower_mark_eV": -8.1, "upper_mark_eV": -0.7}, "Ga 4s": {"electrons_per_atom": 1.1, "centre_eV": -6.6, "lower_mark_eV": -8.9, "upper_mark_eV": -2.9}, "Ga 4p": {"electrons_per_atom": 2.4, "centre_eV": -2.92, "lower_mark_eV": -7.2, "upper_mark_eV": -0.8}}, "states_at_the_fermi_level_per_eV_per_atom": 0.19, "mean_states_per_eV_per_atom_in_ranges_from_the_fermi_level": {"−1.5 to 0 eV": 0.39, "−0.3 to 0 eV": 0.25, "0 to 0.3 eV": 0.23, "0 to 1.5 eV": 0.44}, "shares_at_the_fermi_level_percent": {"In 5p": 47, "Ga 4p": 18, "Ba 5d": 17, "In 5s": 13, "Ga 4s": 2, "the rest": 3}, "states_at_the_fermi_level_per_eV_per_atom_of_its_element": {"Ba 5d": 0.16, "In 5s": 0.043, "In 5p": 0.15, "Ga 4s": 0.016, "Ga 4p": 0.17}}, "structure": {"cell": {"a": 4.898, "c": 11.709}, "sites": [["Ba", "2a", 0, 0, 0], ["In", "2a", 0, 0, 0.3865], ["In", "4b", 0, 0.5, 0.2424], ["Ga", "2a", 0, 0, 0.6168]], "relaxed_in": "r²SCAN", "starting_structure": "a calculated one from the Alexandria database"}, "ground_state": {"method": "r²SCAN", "program": "our DFT code", "energy_above_hull_meV_per_atom": 8, "magnetic_order": "none"}, "notes_on_the_results": {"notes": ["Within 1.5 eV of the Fermi level the density of states, per eV and atom and averaged over about 0.1 eV, is highest (0.64) at +1.25 eV. Within 1.5 eV of the Fermi level it is lowest (0.19) at +0.05 eV."]}, "run_times": {"this_property": ["Our DFT code, r²SCAN single point with density of states, 2 runs (5 atoms, 8×8×8 k-mesh, 15×15×15 k-mesh for the density of states): 2.0 min each on 4 vCPUs (Intel Xeon).", "Of these, the runs added for the analysis of the shells (methods run: r²SCAN) used 8.2 vCPU-minutes.", "Of these, the runs added for the analysis of the Fermi level (methods run: r²SCAN) used 8.2 vCPU-minutes.", "A calculation may also rest on runs that weren't added for it."]}}